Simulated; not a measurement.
{"formula": "KAuBr4", "space_group": "P2_1/c", "property": "effective masses", "method": {"name": "r²SCAN+rVV10 without spin–orbit coupling or phonons, as the bare bands' conductivity masses, averaged over each edge's carriers at 300 K", "program": "The DFT code and BoltzTraP2 26.3.1", "known_error": "We have no test on the edges of a gap that may lie between d levels, whose masses depend strongly on the functional."}, "notes": ["A carrier's mass is the harmonic mean over directions.", "The distance to the next band is the least at one k-point, among the states within 0.1 eV of the edge.", "Spin–orbit coupling on its heavy atoms can change the masses markedly."], "caution": "Some of these results are doubtful; see the notes after them.", "structure": {"cell": {"a": 8.97, "b": 6.611, "c": 12.769, "beta": 97.94}, "sites": [["K", "4e", 0.204, 0.0581, 0.6805], ["Au", "2a", 0, 0, 0], ["Au", "2b", 0.5, 0, 0], ["Br", "4e", 0.0973, 0.5561, 0.6871], ["Br", "4e", 0.1417, 0.7037, 0.9542], ["Br", "4e", 0.328, 0.2337, 0.4242], ["Br", "4e", 0.4925, 0.6591, 0.3261]], "relaxed_in": "r²SCAN+rVV10", "starting_structure": "a measured one from the Crystallography Open Database"}, "values": {"electron_mass_mₑ": 0.64, "electron_masses_by_direction_mₑ": {"along b": 0.44, "at 20° from the normal to the ab plane": 0.81, "at 20° from a": 0.86}, "electron_density_of_states_mass_mₑ": 0.63, "effective_density_of_conduction_states_at_300_K_per_cm3": 1.3e+19, "conduction_bottom_at": "Γ", "distance_to_the_next_conduction_band_eV": 0.33, "hole_mass_mₑ": 2.9, "hole_masses_by_direction_mₑ": {"along c": 1.6, "along b": 2.6, "normal to the bc plane": 35}, "hole_density_of_states_mass_mₑ": 3.6, "effective_density_of_valence_states_at_300_K_per_cm3": 1.7e+20, "valence_top_at": "Γ", "distance_to_the_next_valence_band_eV": 0.06}, "ground_state": {"method": "r²SCAN+rVV10", "program": "dft", "energy_above_hull_meV_per_atom": 0, "magnetic_order": "none"}, "notes_on_the_results": {"notes": ["The gap of these bands, 0.96 eV, is well under HSE06's with spin–orbit coupling, 1.68, so their edges may be other states than the real ones, or have other shapes.", "The remaining notes are on the crystal's structure and ground state.", "In our tests on compounds of Rh, Ir, Pd, Pt or Au with oxygen or a halogen, so narrow a gap in r²SCAN+rVV10 was typically 45 to 65% narrower than HSE06's, which may itself be too wide."]}, "run_times": {"this_property": ["r²SCAN+rVV10 single point with band energies, 6 runs (24 atoms, 36 k-points): from 18 s (bands at 28 k-points) to 66 s (bands at 265 k-points) on 16 vCPUs (AMD EPYC), summing to 4.5 min.", "BoltzTraP2, band interpolation and Boltzmann transport (24 atoms, 10 bands, 512 irreducible k-points): 14 s on 4 vCPUs (AMD EPYC).", "Together these used 73 vCPU-minutes."]}}